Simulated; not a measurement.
{"material": "amorphous SiO₂/largely crystalline HfO₂ with an oxide layer of 50% La and 50% Th", "family": "dipole layers between amorphous silica and largely crystalline hafnia", "design": {"dopant": "Th", "codopant": "La", "share": 50}, "added_cations_1e14_per_cm2": {"La": 3.63, "Th": 3.63}, "method": "Learned potentials made this structure. NEP89 quenched the two films, and PET-MAD relaxed them, and then, with every mass set to 25 u, melted the middle of the stack at 5000 K, held it at 3200 K for 4.5 ps, cooled it to 1400 K in 9 ps and then to 100 K, and relaxed it. r²SCAN at 500 eV (PAW, Γ point, dipole correction) then relaxed it for up to 12 steps, towards 0.12 eV/Å. Atoms tagged 0 stayed where the potentials put them, and those tagged 2 moved as one body. The undoped stacks' and crystalline oxides' values were calculated beforehand in the DFT code, with the same PAW files. A threshold shift is the vacuum step of a blank, which is the same stack with a layer of HfO₂, less this stack's.", "check_against_measurements": "This method missed its check: for six elements, differences between mean shifts were 0.32 V off, where 0.25 was allowed and predicting no change gives 0.44. That supports a large change's direction, and not its size. The other quantities are unchecked. No measured shift was compared for Th.", "limits": "There is no silicon channel, gate metal or fixed charge, and the layer was put at the interface by hand. The potentials have no explicit long-range electrostatics. PET-MAD's energies favour large dipoles more than r²SCAN's do, so it probably exaggerates differences between layers. The slab's free faces can set its gap. The melt's height is fixed by an assumed volume for each oxide, which the added thickness mostly repeats.", "note": "This is one small glass. Its step scatters from glass to glass by 0.6 to 1.2 V, depending on the layer, so only the mean of many is a prediction. A state's shares are as the DFT code divides it among the atoms, and another division would give other shares.", "zero_of_the_shifts": "The blank only adds HfO₂ to HfO₂, which should shift nothing, yet its vacuum step lies 0.26 ± 0.05 V from that of the stack with no layer, for an unknown cause. So the zero of these shifts is unsure by about that much, and those from the blank were mostly more negative than the measured ones.", "threshold_shift_of_all_cells_V": {"mean": -0.472, "standard_error": 0.069, "cells": 128, "mean_from_the_stack_with_no_layer": -0.207}, "r2SCAN": {"vacuum_step_hafnia_less_silica_eV": -1.184, "slab_gap_eV": 4.162, "highest_filled_state_shares": {"O": 0.95, "Si": 0.0, "Hf": 0.04, "Th": 0.01, "La": 0.0}, "lowest_empty_state_shares": {"O": 0.47, "Si": 0.0, "Hf": 0.49, "Th": 0.01, "La": 0.03}, "threshold_shift_V": -0.199, "largest_force_left_eV_per_angstrom": 0.096, "dopants": {"La": {"effective_coordination_number": 5.79, "oxygen_bond_angstrom": 2.487, "share_of_its_oxygens_on_Si": 0.38, "share_of_its_oxygens_on_Hf": 0.75}, "Th": {"effective_coordination_number": 5.98, "oxygen_bond_angstrom": 2.359, "share_of_its_oxygens_on_Si": 0.73, "share_of_its_oxygens_on_Hf": 0.32}}, "Si_O_Si_bridges": 40, "oxygens_on_one_Si": 16, "O_O_bonds": 0}, "structure_from_the_learned_potentials": {"cell_angstrom": [10.5, 10.5, 30.0], "elements": "O O O O O O O O Si O Si O O O Si O Si O O Si O Si O O Si Si Si O O O Si O O O Si O Si O O O Si O O O O O O O O Si Si Si Si O Si O O O O Si O O Si O Si O Si O O O Si Si Hf O O Hf Hf O O O O Hf O O O O O Hf O Hf O O O O Hf O O Hf O Hf O Hf O O O O O O Hf O O O O Hf Hf Hf O Hf O O Hf O O O Hf O Hf O O O Hf Hf O O Hf O Hf O O O Hf O Hf O O O O Th La O Th La O O O La O La Th O O O O O O Th", "tags": "0010101011011011001010000001111001010101011010001010001011110011101010112121222212122121111211212112121222112222121121221121221221221121111212111111111111111111111111", "positions_angstrom": [[5.346, 7.885, 5.8], [6.791, 5.822, 6.201], [0.64, 9.603, 11.267], [0.037, 2.566, 7.016], [6.108, 4.684, 12.682], [3.437, 4.273, 8.435], [8.64, 5.321, 12.423], [1.665, 0.792, 6.048], [4.435, 8.702, 11.757], [7.555, 0.405, 10.848], [1.586, 2.216, 6.81], [7.234, 5.022, 10.198], [0.1, 10.166, 14.879], [2.336, 8.826, 7.546], [7.744, 9.954, 9.53], [1.96, 3.185, 10.572], [7.77, 0.373, 6.649], [4.191, 5.452, 6.177], [7.813, 2.961, 11.552], [1.474, 7.513, 8.023], [5.625, 1.649, 12.191], [8.383, 5.905, 6.47], [7.542, 0.557, 8.244], [5.347, 9.317, 7.997], [9.937, 8.491, 6.26], [5.214, 8.133, 9.111], [2.143, 9.734, 6.185], [3.112, 8.437, 12.678], [6.515, 6.221, 14.945], [4.327, 7.793, 10.397], [10.197, 8.58, 15.008], [5.153, 6.782, 8.196], [8.458, 3.424, 8.336], [3.047, 1.473, 12.212], [2.932, 2.97, 9.25], [4.374, 10.18, 11.01], [5.375, 6.476, 6.599], [6.721, 8.666, 9.727], [8.534, 5.994, 8.095], [5.595, 8.557, 12.835], [9.028, 3.075, 6.838], [6.779, 9.706, 18.814], [9.842, 4.914, 10.122], [8.937, 9.77, 6.35], [9.604, 7.375, 11.086], [9.098, 7.178, 5.724], [3.725, 9.862, 5.744], [1.899, 6.135, 7.243], [7.75, 1.26, 13.487], [8.52, 4.809, 9.206], [5.57, 5.182, 14.147], [2.922, 4.879, 7.004], [5.168, 9.394, 6.368], [10.449, 7.977, 7.715], [7.554, 9.229, 16.001], [0.84, 8.941, 5.481], [9.273, 9.388, 9.515], [0.667, 1.921, 12.833], [8.554, 8.367, 15.006], [1.926, 2.752, 12.189], [6.382, 10.398, 5.935], [2.355, 1.893, 8.197], [10.441, 8.518, 10.301], [4.237, 2.202, 9.94], [7.282, 1.5, 11.974], [8.192, 1.866, 6.141], [4.349, 1.261, 11.241], [2.261, 3.598, 6.212], [1.25, 7.657, 9.638], [8.988, 4.465, 5.986], [9.89, 5.838, 11.479], [7.399, 4.52, 11.742], [3.918, 2.6, 24.094], [1.942, 9.243, 18.143], [2.629, 4.353, 24.464], [0.174, 6.365, 19.945], [1.252, 4.352, 22.994], [0.13, 9.602, 22.697], [7.91, 6.095, 22.503], [7.904, 9.597, 22.503], [4.247, 2.06, 16.716], [3.914, 9.6, 24.094], [5.328, 3.895, 15.098], [5.383, 6.101, 22.696], [5.068, 7.85, 24.515], [9.24, 5.067, 20.376], [2.656, 9.6, 22.511], [1.948, 7.167, 17.181], [9.937, 4.164, 15.586], [3.423, 5.686, 20.509], [3.838, 3.876, 19.766], [7.874, 7.849, 24.455], [8.547, 10.281, 16.696], [1.296, 7.961, 20.867], [1.251, 7.853, 22.996], [7.297, 2.103, 16.043], [2.623, 0.85, 24.465], [2.264, 9.588, 20.111], [5.059, 6.328, 19.557], [3.92, 6.1, 24.092], [6.697, 7.874, 20.814], [6.503, 4.352, 22.989], [2.273, 6.415, 19.13], [10.315, 7.853, 24.519], [5.07, 4.351, 24.516], [2.626, 7.853, 24.467], [1.348, 0.819, 20.887], [4.211, 9.132, 19.982], [9.163, 9.6, 24.086], [2.66, 6.104, 22.51], [0.132, 2.602, 22.698], [5.379, 9.602, 22.699], [6.618, 4.358, 20.896], [9.165, 2.601, 24.087], [2.914, 0.608, 16.906], [0.637, 3.771, 17.185], [5.066, 0.851, 24.518], [2.333, 2.595, 20.319], [7.873, 0.853, 24.451], [10.313, 0.851, 24.515], [7.991, 1.332, 17.828], [0.038, 5.773, 18.046], [7.876, 4.353, 24.464], [8.919, 0.611, 19.598], [6.496, 0.852, 22.986], [7.907, 2.609, 22.503], [8.032, 9.451, 20.391], [0.135, 6.103, 22.703], [10.317, 4.35, 24.517], [4.121, 7.211, 17.177], [1.25, 0.852, 22.994], [9.164, 6.099, 24.089], [6.48, 0.566, 20.933], [1.98, 5.213, 16.37], [6.499, 7.852, 22.985], [9.205, 2.853, 17.885], [5.317, 8.119, 18.477], [6.799, 8.06, 16.868], [4.195, 6.042, 13.936], [2.658, 2.598, 22.512], [7.396, 5.99, 20.234], [5.38, 2.602, 22.698], [5.253, 0.498, 19.37], [1.52, 4.55, 20.941], [9.152, 7.742, 19.899], [3.429, 0.023, 15.035], [0.08, 7.711, 16.331], [1.904, 5.851, 14.025], [5.312, 4.101, 17.824], [0.942, 2.983, 19.06], [1.609, 10.034, 13.126], [8.53, 6.072, 16.395], [6.288, 2.089, 18.638], [0.759, 5.576, 12.213], [3.28, 1.107, 19.228], [9.27, 2.793, 20.425], [0.415, 7.942, 13.716], [9.615, 1.937, 14.779], [5.53, 1.62, 14.858], [1.333, 1.965, 16.486], [7.225, 5.529, 18.228], [2.504, 3.832, 13.208], [4.6, 9.944, 17.566], [6.341, 9.956, 15.216], [2.529, 7.762, 15.323], [4.75, 8.15, 14.956]]}, "structure_after_r2SCAN": {"cell_angstrom": [10.5, 10.5, 30.0], "elements": "O O O O O O O O Si O Si O O O Si O Si O O Si O Si O O Si Si Si O O O Si O O O Si O Si O O O Si O O O O O O O O Si Si Si Si O Si O O O O Si O O Si O Si O Si O O O Si Si Hf O O Hf Hf O O O O Hf O O O O O Hf O Hf O O O O Hf O O Hf O Hf O Hf O O O O O O Hf O O O O Hf Hf Hf O Hf O O Hf O O O Hf O Hf O O O Hf Hf O O Hf O Hf O O O Hf O Hf O O O O Th La O Th La O O O La O La Th O O O O O O Th", "tags": "0010101011011011001010000001111001010101011010001010001011110011101010112121222212122121111211212112121222112222121121221121221221221121111212111111111111111111111111", "positions_angstrom": [[5.346, 7.885, 5.8], [6.791, 5.822, 6.201], [0.682, 9.658, 11.208], [0.037, 2.566, 7.016], [6.185, 4.666, 12.724], [3.437, 4.273, 8.435], [8.691, 5.321, 12.399], [1.665, 0.792, 6.048], [4.405, 8.73, 11.731], [7.617, 0.395, 10.838], [1.586, 2.216, 6.81], [7.239, 5.057, 10.196], [0.246, 10.342, 14.792], [2.336, 8.826, 7.546], [7.76, 9.946, 9.52], [1.985, 3.243, 10.562], [7.77, 0.373, 6.649], [4.191, 5.452, 6.177], [7.842, 2.983, 11.468], [1.474, 7.513, 8.023], [5.69, 1.639, 12.129], [8.383, 5.905, 6.47], [7.542, 0.557, 8.244], [5.347, 9.317, 7.997], [9.937, 8.491, 6.26], [5.214, 8.133, 9.111], [2.143, 9.734, 6.185], [3.09, 8.392, 12.626], [6.637, 6.334, 14.914], [4.318, 7.81, 10.385], [10.296, 8.773, 14.937], [5.153, 6.782, 8.196], [8.458, 3.424, 8.336], [3.131, 1.632, 12.238], [2.932, 2.97, 9.25], [4.224, 10.223, 11.027], [5.375, 6.476, 6.599], [6.714, 8.675, 9.731], [8.534, 5.994, 8.095], [5.599, 8.698, 12.772], [9.028, 3.075, 6.838], [6.898, 10.068, 18.651], [9.856, 4.932, 10.095], [8.937, 9.77, 6.35], [9.612, 7.409, 11.079], [9.098, 7.178, 5.724], [3.725, 9.862, 5.744], [1.899, 6.135, 7.243], [7.861, 1.329, 13.425], [8.52, 4.809, 9.206], [5.656, 5.316, 14.137], [2.922, 4.879, 7.004], [5.168, 9.394, 6.368], [10.449, 7.977, 7.715], [7.666, 9.452, 15.899], [0.84, 8.941, 5.481], [9.286, 9.388, 9.481], [0.739, 2.05, 12.804], [8.654, 8.573, 14.906], [1.994, 2.893, 12.191], [6.382, 10.398, 5.935], [2.355, 1.893, 8.197], [10.458, 8.546, 10.291], [4.254, 2.21, 9.908], [7.354, 1.519, 11.928], [8.192, 1.866, 6.141], [4.373, 1.308, 11.23], [2.261, 3.598, 6.212], [1.255, 7.658, 9.634], [8.988, 4.465, 5.986], [9.919, 5.868, 11.442], [7.441, 4.532, 11.726], [3.986, 2.963, 23.927], [2.063, 9.612, 17.989], [2.697, 4.716, 24.297], [0.292, 6.657, 19.848], [1.321, 4.714, 22.827], [0.199, 9.965, 22.53], [7.978, 6.458, 22.336], [7.973, 9.96, 22.336], [4.364, 2.205, 16.674], [3.983, 9.963, 23.927], [5.326, 4.092, 15.132], [5.452, 6.464, 22.529], [5.137, 8.213, 24.348], [9.342, 5.363, 20.262], [2.725, 9.963, 22.344], [2.069, 7.383, 17.078], [10.088, 4.425, 15.441], [3.583, 5.99, 20.372], [3.913, 4.188, 19.574], [7.943, 8.212, 24.288], [8.674, 10.521, 16.548], [1.328, 8.341, 20.714], [1.32, 8.216, 22.829], [7.381, 2.311, 15.906], [2.692, 1.213, 24.298], [2.358, 9.941, 19.973], [5.204, 6.603, 19.405], [3.989, 6.463, 23.925], [6.749, 8.222, 20.616], [6.572, 4.714, 22.822], [2.42, 6.797, 19.067], [10.383, 8.216, 24.352], [5.139, 4.713, 24.349], [2.695, 8.216, 24.3], [1.408, 1.169, 20.741], [4.297, 9.456, 19.865], [9.231, 9.963, 23.92], [2.728, 6.467, 22.343], [0.201, 2.965, 22.531], [5.447, 9.965, 22.532], [6.686, 4.712, 20.755], [9.233, 2.964, 23.92], [2.957, 0.79, 16.788], [0.773, 4.019, 17.035], [5.135, 1.214, 24.351], [2.417, 2.923, 20.167], [7.942, 1.216, 24.284], [10.382, 1.214, 24.348], [8.098, 1.572, 17.682], [0.212, 6.018, 17.961], [7.944, 4.716, 24.297], [9.039, 0.89, 19.469], [6.564, 1.215, 22.819], [7.975, 2.972, 22.336], [8.136, 9.757, 20.235], [0.204, 6.466, 22.536], [10.386, 4.712, 24.35], [4.244, 7.482, 17.097], [1.318, 1.214, 22.827], [9.233, 6.462, 23.922], [6.541, 0.903, 20.77], [2.131, 5.467, 16.266], [6.567, 8.215, 22.818], [9.342, 3.069, 17.678], [5.422, 8.45, 18.409], [6.92, 8.301, 16.796], [4.333, 6.222, 13.862], [2.727, 2.961, 22.345], [7.512, 6.317, 20.08], [5.449, 2.965, 22.531], [5.349, 0.857, 19.179], [1.617, 4.901, 20.782], [9.212, 8.011, 19.774], [3.522, 0.213, 14.924], [0.182, 7.954, 16.282], [2.025, 6.08, 13.886], [5.443, 4.402, 17.678], [1.026, 3.299, 18.927], [1.714, 10.149, 13.033], [8.679, 6.285, 16.298], [6.461, 2.422, 18.529], [0.804, 5.636, 12.148], [3.36, 1.392, 19.137], [9.322, 3.094, 20.243], [0.486, 8.086, 13.658], [9.702, 2.125, 14.71], [5.575, 1.795, 14.793], [1.454, 2.216, 16.36], [7.396, 5.73, 18.105], [2.587, 3.988, 13.181], [4.709, 10.194, 17.447], [6.43, 10.143, 15.117], [2.631, 7.987, 15.233], [4.866, 8.319, 14.928]]}, "run_times": ["melt and quench of 2 cells with the learned potential PET-MAD, 64 runs (166 atoms): 2,621 to 6,286 s each on 4 vCPUs (AMD EPYC, Intel Xeon).", "r²SCAN relaxation, 128 runs (166 atoms): 142 to 2,035 s each on 16 vCPUs (AMD EPYC, Intel Xeon).", "HSE06 single point, 4 runs (166 atoms): 445 to 639 s each on 16 vCPUs (AMD EPYC)."]}